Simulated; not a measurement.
{"formula": "C6H8Cl2N2Pd", "space_group": "P2/c", "property": "refractive index and optical absorption", "method": {"name": "r²SCAN+rVV10 by independent particles, moved to HSE06's gap, without excitons, local fields, phonons or spin–orbit coupling", "program": "dft", "known_error": "In our tests on three crystals of molecules or rare-gas atoms the refractive index was 6 to 9% too high, partly because their relaxed cells are denser than the measured ones."}, "notes": ["If this gap lies between the filled and the empty d levels of Pd, excitations within that shell can absorb light far below it.", "The onsets rest on HSE06's gap, which is too narrow in such crystals, and leave out excitons, which lower a real edge and so take back much of that error, or reverse it. In our two tests, that gap lay 0.3 and 0.4 eV above the measured edge of absorption.", "Coordinates of k are in the reciprocal axes of the conventional cell."], "caution": "The crystal's structure or ground state is in some doubt; see the notes after the results.", "values": {"refractive_index_at_long_wavelengths": 1.81, "electronic_permittivity": 3.27, "refractive_index_at_589_nm": 1.85, "refractive_index_at_589_nm_by_polarisation": {"at 9° from c": 1.66, "nearly perpendicular to the bc plane": 1.93, "along b": 1.94}, "birefringence_at_long_wavelengths": 0.251, "birefringence_at_589_nm": 0.274, "abbe_number": 29, "onset_of_direct_absorption_at_1_per_μm_eV": 4.35, "onset_above_band_gap_eV": 1.35, "onset_of_direct_absorption_at_10_per_μm_eV": 6.0, "direct_absorption_at_589_nm_per_μm": 0, "efficiency_of_an_ideal_solar_cell_0.5_μm_thick_by_direct_absorption_percent": 0.2}, "structure": {"cell": {"a": 6.931, "b": 10.367, "c": 6.566, "beta": 116.03}, "sites": [["N", "4g", 0.215, 0.1457, 0.313], ["H", "4g", 0.1943, 0.4081, 0.8129], ["H", "4g", 0.2763, 0.1376, 0.1965], ["H", "4g", 0.34, 0.1366, 0.4712], ["H", "4g", 0.3947, 0.3833, 0.3791], ["Pd", "2e", 0, 0.0002, 0.25], ["C", "4g", 0.1098, 0.2697, 0.2854], ["C", "4g", 0.1106, 0.5006, 0.2867], ["C", "4g", 0.2221, 0.3851, 0.3231], ["Cl", "4g", 0.2707, 0.1528, 0.8419]], "relaxed_in": "r²SCAN+rVV10", "starting_structure": "a measured one from the Crystallography Open Database"}, "ground_state": {"method": "r²SCAN+rVV10", "program": "dft", "energy_above_hull_meV_per_atom": 206, "magnetic_order": "none"}, "notes_on_the_results": {"notes": ["Every transition is moved up by 1.48 eV, which makes the least direct gap 3.10 eV, as in HSE06. The band gap in HSE06 is 3.00 eV, and without phonons nothing is absorbed between the two.", "The transition across r²SCAN+rVV10's least direct gap, at the zone-boundary point k = (0.5, 0, 0), is forbidden or nearly so: its Kane energy 2|p|²/m is under 0.01 eV. No transition at that point up to 3.0 eV higher has a mean Kane energy of 1 eV.", "Direct absorption that is under 1 per μm, but can still matter in a thick piece, begins at the least direct gap of 3.10 eV.", "The polarisations' onsets lie close together: their spread, from where one reaches 1 per μm to where all do, is 0.04 eV.", "Up to 10 eV, the mean ε₂, smoothed by 0.1 eV, has peaks of 0.53 at 4.8 eV, 0.47 at 5.5 eV and 9.9 at 6.8 eV.", "Sunlight (AM1.5G) offers 1.9 mA/cm² above the band gap of 3.00 eV, of which a film 500 nm thick on a mirror, with no reflection at its front, absorbs 0.1 by direct transitions. With only the radiative loss of a perfect absorber with that gap, a film's efficiency would be 0.2%.", "The remaining notes are on the crystal's structure and ground state.", "In our tests on crystals of molecules, so narrow a gap in r²SCAN+rVV10 was typically 25 to 40% narrower than HSE06's."]}, "run_times": {"this_property": ["HSE06 single point with band energies (38 atoms, 24 k-points, bands at 4 k-points): 27 s on 16 vCPUs (AMD EPYC).", "r²SCAN+rVV10 single point with independent-particle optics (38 atoms, 48 k-points, 183 bands, k·p interpolation between the k-points): 34 s on 16 vCPUs (AMD EPYC).", "r²SCAN+rVV10 single point with independent-particle optics (38 atoms, 48 k-points, 1 k-point for the optics, 61 empty bands): 20 s on 16 vCPUs (AMD EPYC).", "Together these used 22 vCPU-minutes."]}}